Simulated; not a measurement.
{"formula": "AgZn3GaS5", "space_group": "P1", "property": "point defect", "of": {"defect": "F on S's site", "site": ["S", "1a", 0.1007, 0.1283, 0.4016]}, "method": {"name": "HSE06 supercell at one k-point, with the atoms held where r²SCAN left them after a search in PBEsol, and corrected for its size", "program": "VASP 6.6.1, with our DFT code for the band gap and the permittivities, and pydefect 0.10.1 for the correction", "known_error": "Twenty donors' levels were 0.13 eV from measured ones on average, but the eight deeper than 0.1 eV were 0.3 off and the worst 1.2."}, "notes": ["Only the nearest neighbours are listed, so longer bonds may be left out.", "The remaining notes are on the crystal's structure and ground state.", "r²SCAN puts Cu's and Ag's filled d levels too high, so such a compound's gap is typically 0.6 to 1.1 eV too narrow, and can close."], "caution": "Some of these results are doubtful; see the notes after them.", "structure": {"cell": {"a": 6.339, "b": 6.667, "c": 10.193, "alpha": 70.97, "beta": 90, "gamma": 89.96}, "sites": [["Ag", "1a", 0, 0, 0], ["Ag", "1a", 0.4981, 0.1329, 0.4015], ["Zn", "1a", 0.0056, 0.7866, 0.407], ["Zn", "1a", 0.0064, 0.4077, 0.1982], ["Zn", "1a", 0.497, 0.3434, 0.9973], ["Zn", "1a", 0.5087, 0.9243, 0.8072], ["Zn", "1a", 0.512, 0.5241, 0.6027], ["Zn", "1a", 1.0029, 0.596, 0.8029], ["Ga", "1a", 0.0052, 0.1915, 0.6002], ["Ga", "1a", 0.5057, 0.7268, 0.2027], ["S", "1a", 0.1007, 0.1283, 0.4016], ["S", "1a", 0.1356, 0.5154, 0.6051], ["S", "1a", 0.1349, 0.3567, 1.0011], ["S", "1a", 0.1393, 0.9303, 0.784], ["S", "1a", 0.1457, 0.7206, 0.2161], ["S", "1a", 0.6025, 0.9985, 0.0085], ["S", "1a", 0.6338, 0.6, 0.7976], ["S", "1a", 0.6369, 0.7737, 0.4], ["S", "1a", 0.6377, 0.4181, 0.1877], ["S", "1a", 0.6456, 0.1926, 0.6179]], "relaxed_in": "r²SCAN", "starting_structure": "a calculated one from the Materials Project"}, "values": {"host_band_gap_eV": 2.85, "stable_charges": [1, -1], "transition_levels": [{"charges": "+1/-1", "above_valence_band_eV": 2.07, "below_conduction_band_eV": 0.78}]}, "ground_state": {"method": "r²SCAN", "program": "our DFT code", "energy_above_hull_meV_per_atom": 13, "magnetic_order": "none"}, "notes_on_the_results": {"notes": ["Charges from +1 to −1 were calculated, in a supercell of 80 atoms whose images lie 12.0 Å apart. There, at one mean-value k-point, away from Γ, VASP relaxed 14 defect structures with PBEsol, and then, with r²SCAN, the best at each charge that the defect held. A relaxation stops, often at its first step in the second functional, once it is predicted to gain under 4 meV more in the first or 8 meV in the second, and that gain is counted. One that runs out of steps may have up to 50 meV left. The size correction (after Kumagai and Oba) uses a static permittivity of 8.5 to 8.9 by axis. Of three sites it is on the one that is lowest at a charge of +1, by 0.27 and 0.48 eV in PBEsol. Its other charges were started only there, and on another site its levels may differ. Of the ten sites that S has, only three were calculated.", "VASP then ran HSE06 on four of the defect's structures and on the perfect cell, with the atoms held. Those are the states that were stable in r²SCAN or might become so, and the hybrid hasn't tested any other charge. The valence-band top is the perfect cell's highest level, moved by r²SCAN's step from its k-point to the true top, and the gap of 2.9 eV is HSE06's by our DFT code.", "As the Fermi level rises through the gap, the defect's charge goes from +1 to −1. (+1/−1) lies 2.07 eV above the valence-band top and 0.78 eV below the conduction-band bottom. It takes more than one electron at once (negative U), and there the charge 0 lies 0.32 eV higher.", "Counting from the valence-band top, the study from r²SCAN's energies, in the same gap, has (+1/−1) at 1.95 eV.", "At a charge of +1, it has 1 Ga at 1.90 Å and 1 Zn at 2.21 Å, where S had 1 Ga at 2.28 Å, 2 Zn at 2.34 to 2.37 Å and 1 Ag at 2.52 Å (of which 1 Ag is now 3.32 Å away and 1 Zn is now 3.55 Å away), and lies 0.7 Å off the site. At a charge of −1, it has 2 Zn at 1.98 to 2.01 Å, where S had 1 Ga at 2.28 Å, 2 Zn at 2.34 to 2.37 Å and 1 Ag at 2.52 Å (of which 1 Ag is now 2.80 Å away and 1 Ga is now 2.84 Å away), and lies 1.1 Å off the site.", "HSE06 often makes so wide a gap too narrow, by a few tenths of an eV or, in the widest, by over 2 eV, so levels may lie further from one edge or both than is given, and one just inside the true gap may be missed."]}, "run_times": {"this_property": ["Our DFT code, r²SCAN single point (20 atoms, 24 k-points): 15 s on 4 vCPUs (AMD EPYC 9R45).", "Our DFT code, HSE06 single point (20 atoms, 24 k-points): 3.4 min on 16 vCPUs (AMD EPYC).", "Our DFT code, r²SCAN single point with band energies (20 atoms, 75 k-points, bands at 4 k-points): 51 s on 4 vCPUs (AMD EPYC 9R45).", "Our DFT code, r²SCAN DFPT Γ-point phonons, permittivity and Born charges with their ground state (20 atoms, 36 k-points, further k-points of its own for the field's response): 3.8 min on 16 vCPUs (AMD EPYC).", "pydefect, finite-size charge corrections, 23 runs: 2 to 4 s each on 4 vCPUs, summing to 57 s.", "Its runs, timed or not, include those on the perfect crystal, and the semilocal search for the defect's structures."]}}